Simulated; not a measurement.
{"formula": "TlBr", "space_group": "Cmcm", "property": "Seebeck coefficient against doping and temperature", "of": {"carriers": "electrons"}, "method": {"name": "Boltzmann equation at a constant relaxation time, on r²SCAN's bands with spin–orbit coupling and without rVV10", "program": "The DFT code and BoltzTraP2 26.3.1", "known_error": "In our only tests with gaps over 1 eV in r²SCAN, on three oxides and TiCoSb, whose gaps reach 2.2 eV, it fell short of all 14 measured coefficients, typically by a third."}, "notes": ["BoltzTraP2 interpolated the bands from 306 k-points that symmetry leaves distinct, and misses further points near the edges by about 2 meV.", "Each mass is that of one parabolic band with as many electrons and the same conductivity or Seebeck coefficient.", "The values without an axis are for grains of all orientations side by side.", "While one sign of carrier conducts, the coefficient depends on how the relaxation time changes with energy, and not on its length. The second set of values has scattering in proportion to the density of states, which in doped crystals missed measurements by more, nearly always falling short, and sometimes had the wrong sign.", "Doping only moves the Fermi level in the static crystal's bands, which is crude at 10²¹ per cm³. Phonon drag and polarons are left out, and whether the crystal can be so doped or so heated isn't calculated.", "The remaining notes are on the crystal's structure and ground state.", "A real form can lie above another if it is made at high pressure or temperature. DFT can also misrank two forms, as r²SCAN puts rutile above anatase, and hcp Co above bcc.", "Without spin–orbit coupling, the gap in r²SCAN+rVV10 of a halide of Tl or Pb is typically about 10% too narrow.", "With spin–orbit coupling a gap in r²SCAN+rVV10 is usually too narrow, so it needn't be nearer the real one than the gap without."], "values": {"net_doping_per_cm3": [1e+18, 1e+19, 1e+20, 1e+21], "seebeck_coefficient_microvolt_per_K": {"300 K": [-430, -241, -100, -27], "600 K": [-543, -347, -171, -53], "900 K": [-606, -408, -221, -81]}, "seebeck_coefficient_with_scattering_by_density_of_states_microvolt_per_K": {"300 K": [-362, -176, -53, -6], "600 K": [-464, -270, -107, -15], "900 K": [-527, -331, -151, -27]}, "seebeck_coefficient_by_axis_microvolt_per_K": {"a": {"300 K": [-429, -239, -99, -27], "600 K": [-540, -345, -169, -53], "900 K": [-604, -407, -220, -80]}, "b": {"300 K": [-429, -240, -99, -24], "600 K": [-542, -346, -171, -50], "900 K": [-605, -408, -221, -78]}, "c": {"300 K": [-433, -244, -103, -29], "600 K": [-546, -350, -172, -56], "900 K": [-607, -410, -222, -83]}}, "conductivity_over_relaxation_time_1e18_per_ohm_m_s": {"300 K": [0.079, 0.79, 7.7, 59], "600 K": [0.076, 0.76, 7.4, 57], "900 K": [0.072, 0.72, 7.0, 55]}, "conductivity_over_relaxation_time_by_axis_1e18_per_ohm_m_s": {"a": {"300 K": [0.074, 0.74, 7.1, 53], "600 K": [0.07, 0.7, 6.7, 52], "900 K": [0.066, 0.66, 6.3, 50]}, "b": {"300 K": [0.08, 0.8, 7.7, 60], "600 K": [0.076, 0.76, 7.4, 58], "900 K": [0.072, 0.72, 7.0, 55]}, "c": {"300 K": [0.083, 0.83, 8.3, 63], "600 K": [0.082, 0.82, 8.1, 63], "900 K": [0.078, 0.78, 7.6, 61]}}, "fermi_level_above_the_conduction_band_bottom_eV": {"300 K": [-0.06, 0.01, 0.12, 0.41], "600 K": [-0.18, -0.06, 0.09, 0.4], "900 K": [-0.33, -0.15, 0.05, 0.38]}, "conductivity_mass_in_electron_masses": {"300 K": [0.36, 0.36, 0.37, 0.48], "600 K": [0.37, 0.37, 0.38, 0.49], "900 K": [0.39, 0.39, 0.4, 0.51]}, "seebeck_mass_in_electron_masses": {"300 K": [0.61, 0.63, 0.78, 0.88], "600 K": [0.73, 0.74, 0.8, 0.9], "900 K": [0.79, 0.8, 0.82, 0.94]}, "highest_power_factor_over_relaxation_time_1e10_W_per_m_K2_s": {"300 K": 7.8, "600 K": 23, "900 K": 41}, "doping_at_that_power_factor_per_cm3": {"300 K": 1e+20, "600 K": 2e+20, "900 K": 3e+20}, "seebeck_coefficient_at_that_power_factor_microvolt_per_K": {"300 K": -93, "600 K": -127, "900 K": -138}, "with_a_coefficient_of_at_least_100_microvolt_per_K": {"highest_power_factor_over_relaxation_time_1e10_W_per_m_K2_s": {"300 K": 7.8}, "doping_at_that_power_factor_per_cm3": {"300 K": 1e+20}, "seebeck_coefficient_at_that_power_factor_microvolt_per_K": {"300 K": -100}}, "gap_of_these_bands_eV": 2.13}, "structure": {"cell": {"a": 4.31, "b": 12.223, "c": 4.963}, "sites": [["Tl", "4c", 0, 0.1081, 0.25], ["Br", "4c", 0, 0.3628, 0.25]], "relaxed_in": "r²SCAN+rVV10", "starting_structure": "a calculated one from the Materials Project"}, "ground_state": {"method": "r²SCAN+rVV10", "program": "dft", "energy_above_hull_meV_per_atom": 9, "magnetic_order": "none"}, "notes_on_the_results": {"notes": ["The bands have a gap of 2.13 eV, against a gap of 2.43 eV without spin–orbit coupling.", "Within 0.3 eV of their bottom, the conduction bands have minima at a point near k = (0.45, 0.01, 0) (2 valleys) and at a point near k = (0, 1, 0.39) (2 valleys, 0.08 eV higher). Here k is in the reciprocal axes of the conventional cell. Valleys with a barrier of under 15 meV between them count as one.", "The highest power factor is sought among the dopings of 10¹⁷ to 10²¹ per cm³ that give the coefficient the carriers' own sign, and leave the Fermi level within 0.5 eV of the gap. At 300 K its coefficient is under 100 μV/K in size, so the carriers' own conduction of heat would leave a poor thermoelectric.", "The remaining notes are on the crystal's structure and ground state.", "The crystal lies 9 meV per atom above another structure of this formula, a measured one (COD 9008825) in space group Pm-3m."]}, "run_times": {"this_property": ["r²SCAN single point, 2 runs (4 atoms): 6 s (72 k-points) and 6 s (270 k-points) on 4 vCPUs (AMD EPYC).", "r²SCAN single point with band energies, 3 runs (4 atoms, 72 k-points): from 5 s (bands at 25 k-points) to 11 s (bands at 97 k-points) on 4 vCPUs (AMD EPYC), summing to 21 s.", "r²SCAN+SOC single point with band energies, 2 runs (4 atoms, 72 k-points): 13 s (bands at 60 k-points) and 16 s (bands at 4 k-points) on 4 vCPUs.", "r²SCAN+SOC single point with band energies, 2 runs (4 atoms, 72 k-points): 10 s (bands at 123 k-points) and 13 s (bands at 147 k-points) on 16 vCPUs (AMD EPYC).", "BoltzTraP2, band interpolation and Boltzmann transport (4 atoms, 4 bands, 306 irreducible k-points): 16 s on 4 vCPUs (AMD EPYC).", "BoltzTraP2, band interpolation and search for valleys (4 atoms, 4 bands, 306 irreducible k-points): 13 s on 4 vCPUs (AMD EPYC).", "Together these used 12 vCPU-minutes."]}}